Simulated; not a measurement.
{"material": "amorphous SiO₂/largely crystalline HfO₂ with an oxide layer of 75% Ce and 25% Sr", "family": "dipole layers between amorphous silica and largely crystalline hafnia", "design": {"dopant": "Sr", "codopant": "Ce", "share": 75}, "added_cations_1e14_per_cm2": {"Ce": 5.44, "Sr": 1.81}, "method": "Learned potentials made this structure. NEP89 quenched the two films, and PET-MAD relaxed them, and then, with every mass set to 25 u, melted the middle of the stack at 5000 K, held it at 3200 K for 4.5 ps, cooled it to 1400 K in 9 ps and then to 100 K, and relaxed it. r²SCAN at 500 eV (PAW, Γ point, dipole correction) then relaxed it for up to 12 steps, towards 0.12 eV/Å. Atoms tagged 0 stayed where the potentials put them, and those tagged 2 moved as one body. The undoped stacks' and crystalline oxides' values were calculated beforehand in the DFT code, with the same PAW files. A threshold shift is the vacuum step of a blank, which is the same stack with a layer of HfO₂, less this stack's.", "check_against_measurements": "This method missed its check: for six elements, differences between mean shifts were 0.32 V off, where 0.25 was allowed and predicting no change gives 0.44. That supports a large change's direction, and not its size. The other quantities are unchecked. No measured shift was compared for Ce. Measured with Sr alone, in other stacks: the most negative of five caps of unknown dose (Kirsch et al., Applied Physics Letters, 2008), whose shifts were 0.25 to 0.6 V in size (Sivasubramani et al., VLSI Symposium 2007).", "limits": "There is no silicon channel, gate metal or fixed charge, and the layer was put at the interface by hand. The potentials have no explicit long-range electrostatics. PET-MAD's energies favour large dipoles more than r²SCAN's do, so it probably exaggerates differences between layers. The slab's free faces can set its gap. The melt's height is fixed by an assumed volume for each oxide, which the added thickness mostly repeats.", "note": "This is one small glass. Its step scatters from glass to glass by 0.6 to 1.2 V, depending on the layer, so only the mean of many is a prediction. A state's shares are as the DFT code divides it among the atoms, and another division would give other shares.", "zero_of_the_shifts": "The blank only adds HfO₂ to HfO₂, which should shift nothing, yet its vacuum step lies 0.26 ± 0.05 V from that of the stack with no layer, for an unknown cause. So the zero of these shifts is unsure by about that much, and those from the blank were mostly more negative than the measured ones.", "threshold_shift_of_all_cells_V": {"mean": -0.599, "standard_error": 0.063, "cells": 122, "mean_from_the_stack_with_no_layer": -0.347}, "r2SCAN": {"vacuum_step_hafnia_less_silica_eV": -1.577, "slab_gap_eV": 1.432, "highest_filled_state_shares": {"O": 0.95, "Si": 0.01, "Hf": 0.02, "Sr": 0.0, "Ce": 0.02}, "lowest_empty_state_shares": {"O": 0.03, "Si": 0.0, "Hf": 0.0, "Sr": 0.0, "Ce": 0.96}, "threshold_shift_V": 0.018, "largest_force_left_eV_per_angstrom": 0.113, "dopants": {"Ce": {"effective_coordination_number": 5.27, "oxygen_bond_angstrom": 2.243, "share_of_its_oxygens_on_Si": 0.48, "share_of_its_oxygens_on_Hf": 0.44}, "Sr": {"effective_coordination_number": 5.01, "oxygen_bond_angstrom": 2.523, "share_of_its_oxygens_on_Si": 0.3, "share_of_its_oxygens_on_Hf": 0.6}}, "Si_O_Si_bridges": 40, "oxygens_on_one_Si": 16, "O_O_bonds": 0}, "structure_from_the_learned_potentials": {"cell_angstrom": [10.5, 10.5, 29.0], "elements": "O O Si O O O O Si Si O O Si O O O Si O O Si Si Si O O Si O O O Si O O Si Si O O O O O Si Si O O O Si Si O O Si O O Si O O O O O O O O O Si O Si Si O O O O Si Si O O Si O Hf O Hf O Hf Hf O O Hf Hf O O O O Hf O O O O O O O Hf O Hf O Hf O Hf O O Hf O O Hf O O O Hf O Hf O O O O O Hf O O O Hf O O O O Hf Hf O Hf Hf Hf O O O Hf O O O O O Hf O Sr O O O O O O Ce Sr O O Ce Ce O Ce Ce Ce O O O O", "tags": "0111010001010011100100100000110011000100101011101110101000011010111101111122111211212222112221121111121221112222222211111211121212211212222112221111111111111111111111", "positions_angstrom": [[2.293, 9.936, 7.068], [9.096, 7.793, 12.578], [6.37, 7.241, 14.65], [2.711, 5.52, 10.957], [10.026, 10.475, 7.273], [6.652, 5.014, 16.722], [7.614, 9.796, 5.964], [3.198, 8.731, 6.473], [0.568, 2.601, 8.541], [4.619, 1.491, 12.481], [9.346, 1.275, 5.176], [4.185, 0.139, 11.677], [1.461, 1.271, 8.548], [9.196, 4.045, 5.307], [7.366, 3.283, 14.804], [6.518, 6.017, 9.637], [6.524, 7.461, 12.995], [6.15, 9.936, 8.12], [1.002, 10.329, 7.967], [8.881, 3.121, 15.4], [3.392, 6.002, 7.349], [3.493, 7.612, 7.626], [2.553, 7.538, 14.048], [0.441, 7.893, 5.673], [5.853, 1.203, 6.158], [0.282, 7.858, 7.315], [1.754, 5.787, 7.416], [6.083, 5.442, 6.615], [5.055, 5.914, 10.374], [5.042, 0.112, 10.317], [0.398, 6.431, 8.125], [9.341, 2.633, 6.097], [7.305, 7.169, 10.487], [4.137, 3.41, 10.708], [2.081, 8.043, 5.401], [0.166, 2.857, 6.999], [4.703, 9.292, 5.992], [3.826, 4.844, 9.994], [6.062, 10.117, 6.503], [10.09, 9.16, 5.092], [8.651, 2.93, 11.412], [6.029, 2.026, 8.619], [8.104, 5.716, 16.415], [9.2, 10.286, 5.868], [1.012, 9.454, 9.375], [1.166, 3.778, 9.434], [1.815, 9.313, 10.769], [9.614, 5.577, 7.529], [1.382, 3.099, 12.397], [4.705, 3.08, 12.198], [4.139, 3.74, 13.571], [6.267, 6.156, 8.058], [5.222, 6.092, 14.649], [4.55, 5.86, 6.148], [9.636, 2.155, 9.215], [10.116, 6.56, 5.161], [7.469, 5.895, 5.842], [5.995, 3.833, 6.619], [8.076, 2.392, 7.076], [6.199, 0.555, 9.307], [9.796, 0.629, 11.399], [9.087, 5.544, 5.953], [8.892, 1.57, 10.486], [3.85, 4.76, 8.319], [2.596, 0.26, 11.217], [0.292, 6.452, 9.716], [7.246, 4.589, 9.923], [7.554, 4.098, 11.444], [6.465, 2.39, 7.101], [7.574, 0.698, 10.143], [8.186, 5.399, 12.194], [7.82, 7.022, 12.054], [2.774, 9.907, 16.195], [6.174, 3.319, 18.321], [4.657, 0.507, 21.899], [8.149, 1.769, 23.478], [9.623, 1.674, 19.538], [1.021, 5.922, 19.78], [2.805, 3.542, 18.035], [6.395, 2.92, 23.907], [2.876, 4.961, 20.159], [8.173, 0.3, 19.749], [9.895, 4.354, 22.375], [5.406, 2.583, 16.552], [4.656, 5.757, 21.893], [9.902, 0.478, 23.852], [1.145, 0.512, 21.894], [4.651, 7.016, 23.475], [9.128, 2.224, 16.753], [7.848, 6.685, 15.113], [9.904, 8.169, 23.905], [8.152, 8.485, 22.091], [4.654, 8.484, 22.086], [6.312, 4.487, 20.211], [0.18, 10.179, 14.577], [4.65, 1.769, 23.478], [6.605, 6.953, 19.72], [4.771, 5.904, 19.769], [8.453, 6.682, 17.683], [5.453, 4.089, 15.253], [8.286, 9.452, 18.229], [1.146, 1.769, 23.476], [2.2, 1.486, 14.428], [1.146, 3.236, 22.085], [1.148, 7.02, 23.471], [1.43, 7.534, 18.694], [0.985, 9.092, 12.152], [10.095, 3.171, 18.313], [6.405, 0.478, 23.849], [4.648, 3.231, 22.083], [2.898, 5.727, 23.837], [9.902, 9.606, 22.378], [8.144, 5.762, 21.894], [2.897, 4.35, 22.372], [8.146, 3.235, 22.087], [1.14, 5.76, 21.891], [1.493, 2.379, 19.216], [4.588, 4.67, 18.23], [6.37, 9.754, 20.253], [10.117, 8.304, 18.13], [2.904, 10.222, 20.145], [2.899, 8.167, 23.903], [3.009, 8.23, 10.731], [4.756, 0.534, 19.652], [9.734, 7.03, 19.783], [6.399, 5.727, 23.851], [9.98, 4.506, 20.228], [6.399, 8.168, 23.908], [1.233, 0.498, 16.111], [6.404, 9.602, 22.38], [8.157, 0.511, 21.896], [1.043, 0.526, 19.757], [8.206, 5.691, 19.721], [6.397, 4.354, 22.377], [4.198, 2.309, 18.971], [9.896, 2.921, 23.905], [2.899, 0.478, 23.845], [8.15, 7.017, 23.479], [2.898, 2.918, 23.903], [8.193, 4.029, 18.514], [9.962, 9.736, 20.286], [1.151, 8.486, 22.081], [9.895, 5.728, 23.847], [2.902, 9.602, 22.378], [10.08, 2.712, 14.377], [2.812, 7.509, 16.629], [9.287, 4.665, 16.006], [6.694, 1.639, 19.312], [1.072, 4.741, 18.128], [4.405, 7.411, 18.505], [4.428, 9.47, 12.75], [0.183, 7.854, 16.211], [0.242, 7.908, 13.998], [4.76, 0.228, 15.324], [0.572, 10.209, 17.927], [0.8, 5.606, 13.267], [1.762, 3.717, 14.552], [3.785, 7.309, 12.471], [3.267, 4.32, 16.026], [0.594, 4.873, 11.257], [6.275, 8.417, 18.072], [0.736, 0.982, 12.86], [5.93, 8.478, 15.586], [1.455, 2.497, 16.73], [5.107, 10.164, 17.895], [6.243, 3.582, 12.189]]}, "structure_after_r2SCAN": {"cell_angstrom": [10.5, 10.5, 29.0], "elements": "O O Si O O O O Si Si O O Si O O O Si O O Si Si Si O O Si O O O Si O O Si Si O O O O O Si Si O O O Si Si O O Si O O Si O O O O O O O O O Si O Si Si O O O O Si Si O O Si O Hf O Hf O Hf Hf O O Hf Hf O O O O Hf O O O O O O O Hf O Hf O Hf O Hf O O Hf O O Hf O O O Hf O Hf O O O O O Hf O O O Hf O O O O Hf Hf O Hf Hf Hf O O O Hf O O O O O Hf O Sr O O O O O O Ce Sr O O Ce Ce O Ce Ce Ce O O O O", "tags": "0111010001010011100100100000110011000100101011101110101000011010111101111122111211212222112221121111121221112222222211111211121212211212222112221111111111111111111111", "positions_angstrom": [[2.293, 9.936, 7.068], [9.224, 7.667, 12.359], [6.445, 7.17, 14.428], [2.733, 5.522, 10.945], [10.026, 10.475, 7.273], [6.715, 4.951, 16.429], [7.614, 9.796, 5.964], [3.198, 8.731, 6.473], [0.568, 2.601, 8.541], [4.579, 1.447, 12.447], [9.346, 1.275, 5.176], [4.19, 0.089, 11.633], [1.461, 1.271, 8.548], [9.196, 4.045, 5.307], [7.401, 3.205, 14.52], [6.546, 5.928, 9.605], [6.618, 7.523, 12.814], [6.15, 9.936, 8.12], [1.002, 10.329, 7.967], [8.901, 3.007, 15.122], [3.392, 6.002, 7.349], [3.493, 7.612, 7.626], [2.632, 7.352, 13.925], [0.441, 7.893, 5.673], [5.853, 1.203, 6.158], [0.282, 7.858, 7.315], [1.754, 5.787, 7.416], [6.083, 5.442, 6.615], [5.104, 5.805, 10.388], [5.083, 0.081, 10.311], [0.398, 6.431, 8.125], [9.341, 2.633, 6.097], [7.376, 7.097, 10.362], [4.069, 3.329, 10.607], [2.081, 8.043, 5.401], [0.166, 2.857, 6.999], [4.703, 9.292, 5.992], [3.812, 4.808, 9.974], [6.062, 10.117, 6.503], [10.09, 9.16, 5.092], [8.63, 2.848, 11.43], [6.029, 2.026, 8.619], [8.183, 5.617, 16.143], [9.2, 10.286, 5.868], [1.021, 9.419, 9.338], [1.207, 3.792, 9.381], [1.902, 9.229, 10.665], [9.614, 5.577, 7.529], [1.41, 3.099, 12.257], [4.642, 3.022, 12.088], [4.072, 3.753, 13.407], [6.267, 6.156, 8.058], [5.32, 6.005, 14.334], [4.55, 5.86, 6.148], [9.643, 2.207, 9.234], [10.116, 6.56, 5.161], [7.469, 5.895, 5.842], [5.995, 3.833, 6.619], [8.076, 2.392, 7.076], [6.21, 0.554, 9.288], [9.831, 0.539, 11.289], [9.087, 5.544, 5.953], [8.9, 1.53, 10.463], [3.85, 4.76, 8.319], [2.623, 0.204, 11.123], [0.313, 6.468, 9.713], [7.279, 4.496, 9.862], [7.53, 4.013, 11.4], [6.465, 2.39, 7.101], [7.589, 0.676, 10.105], [8.127, 5.33, 12.146], [7.889, 6.964, 11.914], [2.85, 9.859, 15.916], [6.271, 3.15, 18.036], [4.736, 0.328, 21.588], [8.228, 1.59, 23.167], [9.708, 1.514, 19.224], [1.083, 5.779, 19.488], [2.883, 3.453, 17.848], [6.474, 2.741, 23.596], [2.95, 4.765, 19.807], [8.252, 0.162, 19.453], [9.974, 4.176, 22.065], [5.511, 2.45, 16.264], [4.736, 5.578, 21.583], [9.981, 0.299, 23.542], [1.225, 0.333, 21.584], [4.73, 6.837, 23.165], [9.126, 2.098, 16.463], [7.935, 6.644, 14.883], [9.984, 7.991, 23.594], [8.232, 8.306, 21.781], [4.733, 8.305, 21.776], [6.406, 4.311, 19.917], [0.228, 10.09, 14.402], [4.729, 1.59, 23.168], [6.689, 6.777, 19.435], [4.868, 5.742, 19.478], [8.54, 6.547, 17.429], [5.492, 4.007, 15.024], [8.362, 9.335, 17.923], [1.226, 1.591, 23.166], [2.209, 1.476, 14.253], [1.225, 3.057, 21.775], [1.228, 6.841, 23.161], [1.507, 7.428, 18.479], [1.12, 8.943, 12.051], [10.194, 3.018, 18.004], [6.485, 0.3, 23.539], [4.728, 3.052, 21.773], [2.978, 5.548, 23.527], [9.981, 9.428, 22.068], [8.224, 5.583, 21.584], [2.977, 4.171, 22.062], [8.226, 3.056, 21.777], [1.22, 5.581, 21.581], [1.579, 2.251, 18.977], [4.711, 4.52, 17.947], [6.453, 9.58, 19.939], [10.178, 8.188, 17.934], [2.983, 10.068, 19.842], [2.978, 7.988, 23.593], [3.152, 8.217, 10.56], [4.828, 0.378, 19.357], [9.802, 6.868, 19.53], [6.479, 5.548, 23.54], [10.054, 4.336, 19.926], [6.478, 7.99, 23.598], [1.293, 0.422, 15.884], [6.484, 9.423, 22.07], [8.236, 0.333, 21.586], [1.129, 0.393, 19.473], [8.286, 5.515, 19.422], [6.477, 4.175, 22.067], [4.278, 2.148, 18.666], [9.976, 2.742, 23.594], [2.978, 0.299, 23.535], [8.23, 6.838, 23.169], [2.977, 2.74, 23.592], [8.268, 3.884, 18.195], [10.043, 9.561, 19.964], [1.231, 8.308, 21.771], [9.975, 5.549, 23.537], [2.982, 9.424, 22.068], [10.098, 2.592, 14.105], [2.893, 7.5, 16.452], [9.339, 4.552, 15.704], [6.761, 1.476, 19.031], [1.115, 4.644, 17.828], [4.49, 7.268, 18.261], [4.412, 9.416, 12.707], [0.256, 7.726, 16.019], [0.326, 7.808, 13.848], [4.898, 0.149, 15.115], [0.671, 10.073, 17.663], [0.777, 5.534, 13.238], [1.762, 3.71, 14.413], [3.856, 7.239, 12.333], [3.338, 4.206, 15.851], [0.563, 4.837, 11.194], [6.369, 8.262, 17.819], [0.791, 0.944, 12.702], [5.965, 8.352, 15.402], [1.408, 2.432, 16.535], [5.167, 10.002, 17.615], [6.189, 3.492, 12.083]]}, "run_times": ["melt and quench of 2 cells with the learned potential PET-MAD, 64 runs (166 atoms): 2,033 to 5,588 s each on 4 vCPUs (AMD EPYC, Intel Xeon).", "r²SCAN relaxation, 128 runs (166 atoms): 487 to 14,001 s each on 16 vCPUs (AMD EPYC, Intel Xeon).", "HSE06 single point, 4 runs (166 atoms): 531 to 1,068 s each on 16 vCPUs (AMD EPYC, Intel Xeon)."]}